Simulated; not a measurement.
{"formula": "MgRh6As4", "space_group": "P-6m2", "property": "shifts of the vibrations at Γ with pressure", "method": {"name": "harmonic modes at Γ, from force constants by perturbation theory in r²SCAN, in cells with 2% less and more volume, with the shape and atoms relaxed", "program": "The DFT code, with our own scripts for the modes and their slopes", "known_error": "In our only test on a metal, Sb, the slope was nearly twice the measured one, while in 14 insulators without moments, half of 62 measured slopes, all under 10 cm⁻¹ per GPa, were met within 0.4."}, "notes": ["A Grüneisen parameter is −d ln ν/d ln V, and a slope is that times the frequency over the bulk modulus, both at zero pressure and 0 K.", "In our tests, two codes' Grüneisen parameters differed by up to 0.15 for lines above 170 cm⁻¹, and mostly by up to 0.4 for those from 90 to 150, and none under 90 was compared. For a line near 90 cm⁻¹ that pressure softens fast, they were −5.9 and −4.4.", "In our tests on 20 non-magnetic metals in r²SCAN, 1.5 times the k-points along each axis changed the highest line's Grüneisen parameter by 3% or less in 18, and by 10 and 14% in the other two.", "The k-points can move a metal's low modes far: in our tests a denser mesh raised one by half in one metal, and made a large imaginary one real in another."], "caution": "Some of these results are doubtful; see the notes after them.", "values": {"highest_mode_slope_cm-1_per_GPa": 3.0, "highest_mode_gruneisen_parameter": 2.03, "least_gruneisen_parameter_of_modes_from_50_cm-1": 1.6, "modes": [{"frequency_cm-1": 76, "symmetry": "A2′", "allowed_in": "neither Raman nor infrared", "gruneisen_parameter": 5.5, "slope_cm-1_per_GPa": 2.2, "kinetic_energy_and_motion": "Rh 97%"}, {"frequency_cm-1": 83, "symmetry": "E′", "allowed_in": "Raman and infrared", "gruneisen_parameter": 3.0, "slope_cm-1_per_GPa": 1.3, "kinetic_energy_and_motion": "Rh 70%, As 25%"}, {"frequency_cm-1": 103, "symmetry": "E″", "allowed_in": "Raman", "gruneisen_parameter": 3.3, "slope_cm-1_per_GPa": 1.8, "kinetic_energy_and_motion": "Rh 85%, As 15%"}, {"frequency_cm-1": 130, "symmetry": "A2″", "allowed_in": "infrared", "gruneisen_parameter": 3.0, "slope_cm-1_per_GPa": 2.0, "kinetic_energy_and_motion": "Mg 52%, Rh 28%, As 20%"}, {"frequency_cm-1": 131, "symmetry": "E′", "allowed_in": "Raman and infrared", "gruneisen_parameter": 2.5, "slope_cm-1_per_GPa": 1.7, "kinetic_energy_and_motion": "Mg 43%, Rh 40%, As 17%"}, {"frequency_cm-1": 132, "symmetry": "E″", "allowed_in": "Raman", "gruneisen_parameter": 2.6, "slope_cm-1_per_GPa": 1.8, "kinetic_energy_and_motion": "Rh 98%"}, {"frequency_cm-1": 135, "symmetry": "A2′", "allowed_in": "neither Raman nor infrared", "gruneisen_parameter": 1.6, "slope_cm-1_per_GPa": 1.1, "kinetic_energy_and_motion": "Rh 60%, As 40%"}, {"frequency_cm-1": 142, "symmetry": "A1′", "allowed_in": "Raman", "gruneisen_parameter": 1.9, "slope_cm-1_per_GPa": 1.4, "kinetic_energy_and_motion": "Rh 93%"}, {"frequency_cm-1": 146, "symmetry": "A2″", "allowed_in": "infrared", "gruneisen_parameter": 2.2, "slope_cm-1_per_GPa": 1.7, "kinetic_energy_and_motion": "Mg 42%, Rh 33%, As 25%"}, {"frequency_cm-1": 157, "symmetry": "E′", "allowed_in": "Raman and infrared", "gruneisen_parameter": 2.3, "slope_cm-1_per_GPa": 1.9, "kinetic_energy_and_motion": "Rh 62%, Mg 20%, As 18%"}, {"frequency_cm-1": 173, "symmetry": "E′", "allowed_in": "Raman and infrared", "gruneisen_parameter": 2.64, "slope_cm-1_per_GPa": 2.4, "kinetic_energy_and_motion": "Rh 60%, As 23%, Mg 17%"}, {"frequency_cm-1": 174, "symmetry": "E″", "allowed_in": "Raman", "gruneisen_parameter": 2.73, "slope_cm-1_per_GPa": 2.5, "kinetic_energy_and_motion": "As 83%, Rh 17%; stretches Rh–As"}, {"frequency_cm-1": 201, "symmetry": "A1′", "allowed_in": "Raman", "gruneisen_parameter": 2.3, "slope_cm-1_per_GPa": 2.4, "kinetic_energy_and_motion": "Rh 99%"}, {"frequency_cm-1": 215, "symmetry": "E′", "allowed_in": "Raman and infrared", "gruneisen_parameter": 2.48, "slope_cm-1_per_GPa": 2.8, "kinetic_energy_and_motion": "As 65%, Rh 31%; stretches Rh–As"}, {"frequency_cm-1": 225, "symmetry": "A2″", "allowed_in": "infrared", "gruneisen_parameter": 2.27, "slope_cm-1_per_GPa": 2.7, "kinetic_energy_and_motion": "As 73%, Rh 25%; stretches Rh–As"}, {"frequency_cm-1": 226, "symmetry": "A1′", "allowed_in": "Raman", "gruneisen_parameter": 1.6, "slope_cm-1_per_GPa": 1.9, "kinetic_energy_and_motion": "As 93%"}, {"frequency_cm-1": 228, "symmetry": "A2″", "allowed_in": "infrared", "gruneisen_parameter": 2.56, "slope_cm-1_per_GPa": 3.1, "kinetic_energy_and_motion": "As 50%, Rh 48%; stretches Rh–As"}, {"frequency_cm-1": 231, "symmetry": "E′", "allowed_in": "Raman and infrared", "gruneisen_parameter": 2.19, "slope_cm-1_per_GPa": 2.7, "kinetic_energy_and_motion": "Rh 63%, As 31%"}, {"frequency_cm-1": 275, "symmetry": "A2′", "allowed_in": "neither Raman nor infrared", "gruneisen_parameter": 2.51, "slope_cm-1_per_GPa": 3.6, "kinetic_energy_and_motion": "As 56%, Rh 44%; stretches Rh–As"}, {"frequency_cm-1": 284, "symmetry": "E′", "allowed_in": "Raman and infrared", "gruneisen_parameter": 2.03, "slope_cm-1_per_GPa": 3.0, "kinetic_energy_and_motion": "As 90%; stretches Rh–As"}], "bulk_modulus_GPa": 190, "percent_change_of_axes_for_1_percent_of_volume": {"a": 0.28, "c": 0.43}}, "structure": {"cell": {"a": 7.288, "c": 3.626}, "sites": [["Mg", "1a", 0, 0, 0], ["Rh", "3j", 0.5346, 0.4654, 0], ["Rh", "3k", 0.1937, 0.8063, 0.5], ["As", "1c", "1/3", "2/3", 0], ["As", "3k", 0.8134, 0.1866, 0.5]], "relaxed_in": "r²SCAN", "starting_structure": "a measured one from the Crystallography Open Database"}, "ground_state": {"method": "r²SCAN", "program": "dft", "energy_above_hull_meV_per_atom": 24, "magnetic_order": "none"}, "notes_on_the_results": {"notes": ["If it's really a metal, free electrons largely hide the infrared lines.", "A separate calculation of its harmonic spectrum, by frozen waves, found no imaginary mode at its own wavevectors."]}, "run_times": {"this_property": ["r²SCAN relaxation in a fixed cell, 7 runs (11 atoms, 686 k-points): from 12 s (1 step) to 27 s (4 steps) on 16 vCPUs (AMD EPYC), summing to 1.9 min.", "r²SCAN DFPT Γ-point phonons with their ground state, 3 runs (11 atoms, 686 k-points): 30 to 32 min each on 16 vCPUs (AMD EPYC), summing to 94 min.", "Together these used 25 vCPU-hours."]}}